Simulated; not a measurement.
{"formula": "Sr4Zn6F19", "space_group": "I23", "property": "lattice thermal conductivity", "of": {"temperature_K": 300}, "method": {"name": "the phonons' Boltzmann equation with three-phonon, four-phonon and isotope scattering but none by electrons, and wave-like tunnelling between branches, on forces from r²SCAN", "program": "The DFT code, phono3py 4.13 and FourPhonon 1.3, with our own scripts for the force constants and the isotopes' scattering", "known_error": "In our test on six metals, against the lattice's part in published calculations that have the electrons' scattering, three came within 15% and three were about 2 to 4 times too high, and four carbides and nitrides that we checked for their high values were 4 to 9 times too high. Our tests used an earlier version of our scripts."}, "notes": ["The crystal is taken as perfectly ordered, and any mixing of its elements on one kind of site, as in a solid solution, would usually lower the conductivity, and greatly if their masses differ widely.", "The conductivity is a mean over directions, for the perfect lattice as it is at 0 K, whether or not that survives to this temperature.", "The force constants were fitted to the forces in 50 randomly displaced supercells, without the long-range forces of Born charges, which need a gap.", "In r²SCAN the crystal has no gap, or one of under 0.1 eV. Heat that electrons carry, which is most of a good metal's, is left out, and so is their scattering of phonons. In our test, InAs, InSb and black phosphorus, whose calculated gaps are under 0.1 eV, came within 13% of their measured conductivities. Cu, TiC and θ-TaN came within 15% of the lattice's part in published calculations that have that scattering, but W was 4 times as high. Al was about 2 to 3.5 times as high as published even without it. TiN, HfN, TaC and NbC, which were checked for their high values, were 4 to 9 times as high as published lattice parts.", "The strongest bonds set the cubic forces' share, which says little of a loosely held atom.", "The carriers' medians are weighted by the heat that each mode carries, and that of the free path needn't be the product of the other two. These medians follow whichever modes still carry the heat, so more scattering can raise them.", "Branches are counted from the lowest at each wavevector.", "The phonons' mesh has 125 wavevectors, and a listed mode's share of the heat is that of all its equivalent wavevectors together. The modes nearest Γ also stand for the longer waves that the mesh misses, so their shares, and those of the lowest frequencies, depend on the mesh.", "Tunnelling between branches is in the conductivity, and is left out of the shares of the heat and of the medians.", "An element's sites are numbered in the order in which the structure lists them.", "The heat capacity and the diffusivity too are the vibrations' alone.", "The supercells' electrons are smeared by 0.2 eV, which weakens any anomaly that comes from the Fermi surface.", "Wavevectors q are in the reciprocal axes of the conventional cell."], "caution": "Some of these results are doubtful; see the notes after them.", "values": {"conductivity_W_per_m_K": null, "isotopically_pure_conductivity_W_per_m_K": null, "conductivity_in_100_nm_grains_W_per_m_K": 1.3, "frequency_below_which_heat_is_carried_in_100_nm_grains_cm-1": {"50%": 47, "90%": 129}, "percent_of_heat_by_the_lowest_three_branches_in_100_nm_grains": 79, "lattice_thermal_diffusivity_mm2_per_s": null, "isochoric_heat_capacity_MJ_per_m3_K": 2.87, "heat_carriers": null, "frequency_below_which_heat_is_carried_cm-1": {"50%": 46, "90%": 113}, "percent_of_heat_by_frequency_cm-1": {"0 to 25": 10, "25 to 50": 55, "50 to 75": 18, "75 to 100": 5, "100 to 125": 3, "125 to 150": 2, "150 to 175": 1, "175 to 200": 1, "200 to 225": 1, "over 225": 5}, "percent_of_heat_by_branch": {"1": 25, "2": 31, "3": 26, "4": 1, "5": 1, "6": 1, "7 to 87": 15}, "modes_that_carry_the_most_heat": [{"branch": 3, "at": "q = (1/5, 1/5, 0)", "equivalent_wavevectors": 12, "frequency_cm-1": 47, "speed_km_per_s": 4.3, "lifetime_ps": 4.2, "percent_of_heat": 20.6}, {"branch": 2, "at": "q = (1/5, 1/5, 0)", "equivalent_wavevectors": 12, "frequency_cm-1": 27, "speed_km_per_s": 2.6, "lifetime_ps": 8.7, "percent_of_heat": 15.1}, {"branch": 1, "at": "q = (1/5, 1/5, 0)", "equivalent_wavevectors": 12, "frequency_cm-1": 24, "speed_km_per_s": 2.3, "lifetime_ps": 7.7, "percent_of_heat": 10.4}, {"branch": 2, "at": "q = (2/5, 1/5, 1/5)", "equivalent_wavevectors": 24, "frequency_cm-1": 44, "speed_km_per_s": 2.3, "lifetime_ps": 3.0, "percent_of_heat": 6.3}, {"branch": 1, "at": "q = (2/5, 1/5, 1/5)", "equivalent_wavevectors": 24, "frequency_cm-1": 43, "speed_km_per_s": 2.3, "lifetime_ps": 3.0, "percent_of_heat": 6.1}, {"branch": 3, "at": "q = (2/5, 0, 0)", "equivalent_wavevectors": 6, "frequency_cm-1": 66, "speed_km_per_s": 3.5, "lifetime_ps": 2.1, "percent_of_heat": 2.8}, {"branch": 2, "at": "q = (2/5, 0, 0)", "equivalent_wavevectors": 6, "frequency_cm-1": 34, "speed_km_per_s": 2.2, "lifetime_ps": 4.4, "percent_of_heat": 2.4}, {"branch": 1, "at": "q = (2/5, 0, 0)", "equivalent_wavevectors": 6, "frequency_cm-1": 33, "speed_km_per_s": 2.2, "lifetime_ps": 4.3, "percent_of_heat": 2.3}], "heat_capacity_weighted_anharmonic_linewidth_percent_of_frequency": 7.5, "cubic_forces_at_classical_thermal_displacements_percent_of_harmonic": 29, "four_phonon_percent_of_heat_carrying_phonons_scattering": null, "tunnelling_percent_of_conductivity": null}, "structure": {"cell": {"a": 9.11}, "sites": [["Sr", "8c", 0.1629, 0.1629, 0.1629], ["Zn", "12e", 0.166, 0.5, 0], ["F", "2a", 0, 0, 0], ["F", "12d", 0.341, 0, 0], ["F", "24f", 0.0535, 0.2866, 0.6856]], "relaxed_in": "r²SCAN", "starting_structure": "a calculated one from the Alexandria database"}, "ground_state": {"method": "r²SCAN", "program": "dft", "energy_above_hull_meV_per_atom": 84, "magnetic_order": "none"}, "notes_on_the_results": {"notes": ["The isotopes' scattering is by Tamura's formula, with each atom's density of modes from our own sum over 11,494 wavevectors, in place of phono3py's widths. The Boltzmann equation's time includes two further solutions that were made as checks.", "The bulk crystal's conductivity isn't settled, since in the relaxation-time approximation it changes by 14% between a coarser mesh of phonons and this one. That goes for the figures that rest on it too, and the value in grains and the shares of the heat are only rough.", "The conductivity would be 3% higher without four-phonon scattering, and unchanged in the relaxation-time approximation.", "Our own correction for the longest sound waves, which phono3py's mesh samples poorly, gives 11% of the conductivity.", "The grains' walls are taken to scatter every phonon. The conductivity in grains includes 0.69 W/(m K) of tunnelling, which was calculated again with the walls' scattering added to the modes' widths.", "Tunnelling isn't calculated again for the mean values without four-phonon scattering and with one isotope of each element, but is held at 0.69 W/(m K).", "By the fitted force constants, the lowest optical mode at Γ is 81 cm⁻¹, with 50% of its kinetic energy on Zn, 28% on F (14% on F3 and 12% on F2) and 22% on Sr; and the lowest mode of the waves that double the cell, at N, is 55 cm⁻¹, moving the atoms mostly across the wavevector, with 54% of its kinetic energy on Zn, 31% on F (20% on F3 and 10% on F2) and 15% on Sr. A mode can be low because its atoms are heavy, so these shares needn't show which atom is held most loosely.", "At 300 K its phonons are strongly damped. Heat then also shifts their frequencies, which is left out, and can change the value by a third or more.", "A separate calculation of its harmonic spectrum, by frozen waves, found no imaginary mode at its own wavevectors.", "The remaining notes are on the crystal's structure and ground state.", "The ground state's Fermi level lies about 1.0 eV above a gap of about 5.1 eV, with 1 electron between them for every 29 atoms.", "In our runs, under 1% of the halogen-rich crystals that began from a measured structure were metals without moments. So the real crystal may distort, split its valences or take moments, and have a gap, though HSE06 seldom opened one in such a metal's own structure."]}, "run_times": {"this_property": ["Drawing of randomly displaced supercells: 2 s on 4 vCPUs (AMD EPYC).", "r²SCAN single point, 54 runs: from 38 s (87 atoms, 18 k-points) to 4.7 min (145 atoms, 36 k-points) on 16 vCPUs (Intel Xeon), summing to 94 min.", "phono3py and FourPhonon, phonon Boltzmann transport with three-phonon scattering and randomly sampled four-phonon processes, after a fit of force constants to given forces (29 atoms, 125 three-phonon q-points): 3.8 min on 16 vCPUs (AMD EPYC).", "Together these used 26 vCPU-hours."]}}